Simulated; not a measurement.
{"formula": "CsICl2", "space_group": "R-3m", "property": "spin–orbit splittings at the band edges", "method": {"name": "r²SCAN with spin–orbit coupling", "program": "dft", "known_error": "In our tests on 11 semiconductors with no atom heavier than tellurium, r²SCAN's split-off energies were typically 5% under the measured ones (in Carrier and Wei, arXiv:cond-mat/0403409), while its gaps are usually too narrow, and its spin splittings have had only one test against measurement (Sakano et al., arXiv:1205.3005)."}, "notes": ["The bands, and so the gap, were made self-consistent with spin–orbit coupling, with no atom moved.", "The crystal has an inversion, which with time reversal keeps every level twofold, so no band's spins are split.", "Coordinates of k are in the reciprocal axes of the conventional cell.", "The remaining notes are on the crystal's structure and ground state.", "A crystal with this formula and space group has been made, but this one began from another, predicted structure, and needn't have the same arrangement of atoms.", "The gap of a halide in r²SCAN+rVV10 is typically 25 to 35% too narrow, by our tests.", "With spin–orbit coupling a gap in r²SCAN+rVV10 is usually too narrow, so it needn't be nearer the real one than the gap without."], "structure": {"cell": {"a": 5.716, "c": 21.697}, "sites": [["Cs", "3a", 0, 0, 0], ["I", "3b", 0, 0, 0.5], ["Cl", "6c", 0, 0, 0.3818]], "relaxed_in": "r²SCAN+rVV10", "starting_structure": "a calculated one from the Alexandria database"}, "values": {"r²SCAN_gap_without_the_coupling_eV": 2.77, "r²SCAN_gap_with_the_coupling_eV": 2.56, "valence_top_at": "Γ", "conduction_bottom_at": "zone-boundary point k = (0, 0, 1.5)", "valence_spin_splitting_meV": 0, "valence_spin_splitting_coefficient_α_eV_Å": 0, "conduction_spin_splitting_meV": 0, "conduction_spin_splitting_coefficient_α_eV_Å": 0}, "ground_state": {"method": "r²SCAN+rVV10", "program": "dft", "energy_above_hull_meV_per_atom": 104, "magnetic_order": "none"}, "notes_on_the_results": {"notes": ["Without the coupling, neither edge is a threefold level that lies clear of the other bands, so no split-off energy is given.", "The remaining notes are on the crystal's structure and ground state.", "The crystal lies 104 meV per atom above another structure of this formula, a measured one (COD 2106471) in space group R-3m too but with its atoms arranged differently."]}, "run_times": {"this_property": ["r²SCAN single point, 2 runs (4 atoms): 6 s (4×4×4 k-mesh) and 7 s (196 k-points) on 4 vCPUs (Intel Xeon).", "r²SCAN single point with band energies, 3 runs (4 atoms, 4×4×4 k-mesh): from 5 s (bands at 14 k-points) to 8 s (bands at 48 k-points) on 4 vCPUs (Intel Xeon), summing to 19 s.", "r²SCAN+SOC single point with band energies (4 atoms, 4×4×4 k-mesh, with a search for the band edges over many further k-points): 9 s on 16 vCPUs (Intel Xeon).", "Together these used 4.5 vCPU-minutes."]}}